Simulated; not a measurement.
{"formula": "ScPdSb", "space_group": "F-43m", "property": "point defect", "of": {"defect": "Pd vacancy"}, "method": {"name": "r²SCAN supercell at one k-point, searched from several starting structures in PBEsol, corrected for its size, and set against HSE06's band edges", "program": "VASP 6.6.1, with our DFT code for the band edges and the permittivity, and pydefect 0.10.1 for the correction", "known_error": "This sort of defect wasn't checked systematically, but donors' levels deeper than 0.1 eV were 0.4 eV from measured ones on average, and anion vacancies' 0.6 eV; formation energies were 0.5 eV off for Schottky and Frenkel pairs, nearly all in halides, and a like calculation of neutral oxygen vacancies was 0.8 eV off."}, "notes": ["Charges from +2 to −2 were calculated, in a supercell of 48 atoms whose images lie 11.0 Å apart. There, at one mean-value k-point, away from Γ, VASP relaxed eleven defect structures with PBEsol, and then, with r²SCAN, the best at each charge that the defect held. A relaxation stops, often at its first step in the second functional, once it is predicted to gain under 4 meV more in the first or 8 meV in the second, and that gain is counted. One that runs out of steps may have up to 50 meV left. The size correction (after Kumagai and Oba) uses a static permittivity of 19.4."], "caution": "The crystal's structure or ground state is in some doubt; see the notes after the results.", "structure": {"cell": {"a": 6.342}, "sites": [["Sc", "4a", 0, 0, 0], ["Pd", "4c", 0.25, 0.25, 0.25], ["Sb", "4b", 0.5, 0.5, 0.5]], "relaxed_in": "r²SCAN", "starting_structure": "a calculated one from the Materials Project"}, "values": {"host_band_gap_eV": 0.47, "stable_charges": [0], "further_charges_may_be_stable": true, "transition_levels": [], "formation_energy_with_fermi_level_at_valence_band_top_eV": {"0": 0.59}, "formation_energy_with_fermi_level_in_mid_gap_eV": 0.59, "growth_for_these_energies": {"favours_the_defect": "most", "chemical_potentials_from_elements_at_0_K_eV": {"Pd": -1.18}, "in_equilibrium_with": ["solid ScSb from the Materials Project"]}, "opposite_growth": {"chemical_potentials_from_elements_at_0_K_eV": {"Pd": -0.39}, "in_equilibrium_with": ["solid ScPd₅Sb from OQMD"], "adds_to_formation_energy_eV": 0.79}}, "ground_state": {"method": "r²SCAN", "program": "our DFT code", "energy_above_hull_meV_per_atom": 0, "magnetic_order": "none"}, "notes_on_the_results": {"notes": ["Aligned by the mean electrostatic potential, HSE06's valence-band top lies 0.02 eV below r²SCAN's, and its conduction-band bottom 0.10 eV above r²SCAN's, whose gap is 0.34 eV with the supercell's settings. These values leave out spin–orbit coupling, which narrows the ground state's gap by 0.06 eV. Unless it is said below, a deep level stays put while those edges move, so its depth changes by that edge's shift.", "The defect is neutral at every Fermi level, with no level in the gap.", "At a charge of 0, its 4 nearest Sc (at first 2.75 Å away) move about 0.15 Å inwards, and its 4 nearest Sb (at first 2.75 Å away) move about 0.05 Å inwards.", "These further numbers aren't settled. States at a charge of −1 and −2 aren't counted, since a carrier is too loosely held for this method to be trusted on its energy. If they are counted, then by r²SCAN's own states, at 0, −1 and −2, (0/−1) lies 0.13 eV below the conduction-band bottom, and (−1/−2) lies 0.00 eV below the conduction-band bottom. A carrier in a wide orbital is counted from its band edge there, and moves with it from r²SCAN to HSE06. The energy of so spread an electron depends on the cell. At its one k-point, the perfect crystal's lowest empty level lies 0.03 eV above the conduction-band bottom.", "The remaining notes are on the crystal's structure and ground state.", "Without spin–orbit coupling, a narrow gap in r²SCAN of a compound of Sb, Te, Hg or Tl can be too wide as well as too narrow."]}, "run_times": {"this_property": ["Our DFT code, r²SCAN single point (3 atoms, 5×5×5 k-mesh): 5 s on 4 vCPUs (AMD EPYC).", "Our DFT code, HSE06 single point with band energies (3 atoms, 6×6×6 k-mesh, bands at 1 k-point): 17 s on 16 vCPUs (AMD EPYC).", "Our DFT code, r²SCAN single point with band energies (3 atoms, 7×7×7 k-mesh, bands at 4 k-points): 6 s on 4 vCPUs (AMD EPYC).", "Our DFT code, r²SCAN DFPT Γ-point phonons, permittivity and Born charges with their ground state (3 atoms, 7×7×7 k-mesh, further k-points of its own for the field's response): 25 s on 4 vCPUs (AMD EPYC).", "pydefect, finite-size charge corrections, 11 runs: 2 to 3 s each on 4 vCPUs (Intel Xeon), summing to 24 s.", "Its runs, timed or not, include those on the perfect crystal, and any on an element, but not those behind its hull of competing phases."]}}